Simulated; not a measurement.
{"material": "ReB₂ on Si(110)", "family": "metallic compounds on silicon and germanium", "design": {"semiconductor": "Si", "face": "(110)", "contact": "ReB2"}, "name": "ReB₂ on Si(110)", "semiconductor": "Si", "semiconductor_face": "(110)", "contact": "ReB2", "contact_structure": "relaxed from COD 2310090", "contact_space_group": "P6_3/mmc", "spin": "none, so any magnetic order is left out", "terminating_element": null, "segregated_element": null, "method": "Periodic cells of alternating semiconductor and contact, each with two interfaces and its own orientation of the contact, which takes the strain. The learned potential PET-MAD chose each cell's endings and arrangement. Our DFT code then relaxed all but the semiconductor's middle in r²SCAN (PAW, 480 eV). A barrier joins r²SCAN's Fermi level to the bulk's HSE06 band edges through the electrostatic potential in that middle, with spin–orbit coupling in the valence edge. It and the interface energy are means of the cell's two interfaces. The interface energy is against the bulk semiconductor and the strained contact, whose strain energy is the learned potential's, at the chemical potentials given, which are in the middle of any range that is left free, and against the pure element for any added atoms. That with no reservoir has each cell at the potentials that favour it least, of those that the two crystals allow. A relaxation has settled once its forces are under 0.12 eV/Å and the next step promises under 0.03 eV, or once they are under 0.35 eV/Å and two steps have gained under 0.03 eV.", "check_against_measurements": {"summary": "This method failed its comparison with measurements on such contacts. Against published barriers of 12 compound contacts on Si and Ge, half of them sputtered nitrides and most with one reading, it was 0.30 eV off (root mean square). The difference between two contacts was 0.36 eV off, which is worse than the 0.26 eV of predicting none, and had the right sign in only 7 of 18 pairs that differ by 0.2 eV or more. Three of the nitrides, including the worst miss, had an amorphous layer at the interface, which the calculation lacks, but it fails without them too. SiGe and interface energies are unchecked. So these values are this method's, and aren't known to be a real contact's.", "properties": {}}, "notes": ["with one cell, the barrier is that of the arrangement found, and another search could give a different one", "every interface is clean and at 0 K; the search lets the outer 3 to 4 Å of each crystal mix, which for a reactive metal can take up most or all of the contact, as that may be only 11 Å thick", "the search is short and can miss the lowest arrangement, and the barriers have no image lowering or band bending", "the k-mesh is shifted to leave out the zone's centre, so states at a band's very edge aren't sampled; a negative barrier means that the Fermi level lies in the band, and its size is rough", "VASP supplied the band edges' small steps from the k-mesh to the true extrema, and the spin–orbit shift"], "electron_barrier_eV": 0.5, "hole_barrier_eV": 0.61, "hse06_band_gap_eV": 1.12, "interface_energy_J_per_m2": 2.08, "interface_energy_with_no_reservoir_J_per_m2": 2.8, "values_are": "means over the cells", "cells_without_a_result": 0, "barrier_standard_error_eV": 0.14, "barrier_standard_error_is": "from the 0.14 eV by which such a contact's cells usually scatter", "chemical_potentials_against_the_elements_eV": {"Si": 0.0, "Re": -0.69, "B": -0.34}, "cells": [{"contact_face": "(0001)", "contact_strains_percent": [5.4, -1.1], "area_angstrom2": 83.7, "formula": "B66Re44Si115", "electron_barrier_eV": 0.5, "hole_barrier_eV": 0.61, "interface_energy_J_per_m2": 2.08, "rough_electron_barriers_at_the_semiconductors_upper_and_lower_faces_from_the_field_in_its_middle_eV": [0.38, 0.63], "k_mesh": [4, 4, 1], "largest_force_eV_per_angstrom": 0.089, "relaxation_settled": true, "thickest_mixed_layer_angstrom": 0.0, "contact_atoms": 110, "contact_atoms_over_3.6_angstrom_from_the_semiconductors": 71, "structure_from_the_learned_potential": {"lattice_angstrom": [[7.693, 0.0, 0.0], [0.0, 10.879, 0.0], [0.654, -3.683, 40.191]], "species": ["B", "B", "B", "B", "B", "B", "B", "B", "B", "B", "B", "B", "B", "B", "B", "B", "B", "B", "B", "B", "B", "B", "Re", "Re", "Re", "Re", "Re", "Re", "Re", "Re", "Re", "Re", "Re", "Si", "Si", "Si", "Si", "Si", "Si", "Si", "Si", "Si", "Si", "Si", "Si", "Si", "Si", "Si", "Si", "Si", "Si", "Si", "Si", "Si", "Si", "Si", "Si", "Si", "Si", "Si", "Si", "Si", "Si", "Si", "Si", "Si", "Si", "Si", "Si", "Si", "Si", "Si", "Si", "Si", "Si", "Si", "Si", "Si", "Si", "Si", "Si", "Si", "Si", "Si", "Si", "Si", "Si", "Si", "Si", "Si", "Si", "Si", "Si", "Si", "Si", "Si", "Si", "Si", "Si", "Si", "Si", "Si", "Si", "Si", "Si", "Si", "Si", "Si", "Si", "Si", "Si", "Si", "Si", "Si", "Si", "Si", "Si", "Si", "Si", "Si", "Si", "Si", "Si", "Si", "Si", "Si", "Si", "Si", "Si", "Si", "Si", "Si", "Si", "Si", "Si", "Si", "Si", "Si", "Si", "Si", "Si", "Si", "Si", "Si", "Si", "Si", "Si", "Si", "Re", "Re", "Re", "Re", "Re", "Re", "Re", "Re", "Re", "Re", "Re", "B", "B", "B", "B", "B", "B", "B", "B", "B", "B", "B", "B", "B", "B", "B", "B", "B", "B", "B", "B", "B", "B", "Re", "Re", "Re", "Re", "Re", "Re", "Re", "Re", "Re", "Re", "Re", "B", "B", "B", "B", "B", "B", "B", "B", "B", "B", "B", "B", "B", "B", "B", "B", "B", "B", "B", "B", "B", "B", "Re", "Re", "Re", "Re", "Re", "Re", "Re", "Re", "Re", "Re", "Re"], "cartesian_positions_angstrom": [[0.047, 5.032, -15.773], [4.939, 4.033, -15.755], [2.145, 3.048, -15.747], [0.731, 7.996, -15.743], [5.634, 7.001, -15.75], [2.832, 6.015, -15.743], [4.238, 1.062, -15.72], [7.043, 2.06, -15.715], [1.437, 0.069, -15.7], [3.535, 8.966, -15.701], [6.328, 9.967, -15.696], [7.298, 6.694, -15.048], [1.687, 4.708, -15.034], [3.798, 2.726, -15.02], [6.609, 3.729, -15.027], [4.479, 5.68, -15.015], [2.371, 7.667, -14.993], [1.011, 1.731, -14.983], [5.195, 8.625, -14.978], [0.284, 9.647, -14.969], [5.893, 0.755, -14.963], [3.092, 10.609, -14.963], [7.714, 5.06, -13.598], [5.667, 6.913, -13.564], [0.694, 7.987, -13.557], [4.955, 4.021, -13.556], [2.162, 3.086, -13.544], [2.786, 6.002, -13.526], [4.215, 1.098, -13.506], [7.091, 2.149, -13.494], [1.452, 0.064, -13.465], [3.564, 8.894, -13.462], [6.316, 9.941, -13.459], [5.886, 0.922, -11.796], [4.45, 5.588, -11.79], [3.188, 10.537, -11.742], [1.142, 1.841, -11.724], [1.596, 4.737, -11.722], [2.259, 7.688, -11.704], [5.378, 8.408, -11.658], [3.805, 2.796, -11.652], [0.288, 9.626, -11.648], [6.674, 3.909, -11.645], [7.678, 5.455, -9.849], [5.837, 7.096, -9.65], [1.96, 6.837, -9.549], [5.748, 1.068, -9.512], [3.969, 5.663, -9.517], [1.756, 1.342, -9.514], [7.709, 10.641, -9.479], [3.677, 10.868, -9.491], [7.664, 4.181, -7.81], [5.817, 2.709, -7.795], [3.905, 4.066, -7.785], [1.884, 2.834, -7.743], [3.805, 9.462, -7.64], [1.916, 8.108, -7.592], [5.794, 8.2, -7.604], [0.038, 9.459, -7.518], [5.754, 6.776, -5.75], [5.779, 1.393, -5.804], [1.934, 6.725, -5.726], [1.933, 1.427, -5.806], [0.02, 0.058, -5.724], [-0.022, 5.425, -5.79], [3.842, 0.03, -5.774], [3.863, 5.383, -5.797], [0.0, 9.519, -3.846], [0.0, 4.08, -3.846], [3.846, 9.519, -3.846], [3.846, 4.08, -3.846], [1.923, 2.72, -3.846], [1.923, 8.159, -3.846], [5.77, 2.72, -3.846], [5.77, 8.159, -3.846], [1.923, 1.36, -1.923], [1.923, 6.8, -1.923], [5.77, 1.36, -1.923], [5.77, 6.8, -1.923], [3.846, 5.44, -1.923], [3.846, 0.0, -1.923], [0.0, 5.44, -1.923], [0.0, 0.0, -1.923], [3.846, 4.08, 0.0], [3.846, 9.519, 0.0], [0.0, 4.08, 0.0], [0.0, 9.519, 0.0], [5.77, 8.159, 0.0], [5.77, 2.72, 0.0], [1.923, 8.159, 0.0], [1.923, 2.72, 0.0], [5.77, 6.8, 1.923], [5.77, 1.36, 1.923], [1.923, 6.8, 1.923], [1.923, 1.36, 1.923], [0.0, 0.0, 1.923], [0.0, 5.44, 1.923], [3.846, 0.0, 1.923], [3.846, 5.44, 1.923], [0.0, 9.519, 3.846], [0.0, 4.08, 3.846], [3.846, 9.519, 3.846], [3.846, 4.08, 3.846], [1.923, 2.72, 3.846], [1.923, 8.159, 3.846], [5.77, 2.72, 3.846], [5.77, 8.159, 3.846], [1.912, 1.358, 5.772], [1.924, 6.797, 5.767], [5.773, 1.346, 5.762], [5.764, 6.805, 5.772], [3.845, 5.426, 5.774], [3.84, 0.013, 5.769], [-0.008, 5.437, 5.77], [0.0, -0.006, 5.779], [3.843, 3.996, 7.656], [5.761, 8.219, 7.663], [1.94, 8.197, 7.664], [7.663, 4.05, 7.679], [3.843, 9.573, 7.716], [5.769, 2.649, 7.716], [1.89, 2.68, 7.724], [0.011, 9.547, 7.735], [1.959, 6.734, 9.485], [7.67, 5.542, 9.492], [3.876, 5.414, 9.5], [5.708, 6.825, 9.53], [5.77, 1.321, 9.696], [1.906, 1.348, 9.699], [3.815, 10.87, 9.71], [7.68, 10.837, 9.742], [0.099, 4.257, 11.395], [1.859, 7.935, 11.446], [5.94, 2.869, 11.452], [3.969, 4.177, 11.468], [2.006, 2.904, 11.47], [7.605, 9.222, 11.497], [5.573, 8.051, 11.515], [3.629, 9.456, 11.598], [6.526, 2.16, 13.607], [5.576, 6.943, 13.62], [4.008, 5.094, 13.652], [5.536, 0.077, 13.66], [7.614, 4.853, 13.662], [2.019, 7.181, 13.693], [2.929, 10.306, 13.72], [2.026, 2.532, 13.746], [7.674, 9.35, 13.795], [0.239, 3.013, 15.45], [5.869, 5.029, 15.473], [1.697, 8.943, 15.488], [3.769, 6.933, 15.487], [3.046, 3.944, 15.533], [6.542, 7.966, 15.549], [0.958, 5.954, 15.542], [2.379, 1.01, 15.556], [7.238, 0.084, 15.562], [5.095, 1.949, 15.56], [4.486, 9.926, 15.599], [6.27, 3.322, 16.944], [6.996, 6.302, 16.971], [4.19, 5.3, 16.97], [1.402, 4.322, 16.978], [0.71, 1.356, 16.981], [0.013, 9.28, 16.994], [2.105, 7.281, 16.991], [4.904, 8.254, 17.006], [5.59, 0.362, 17.018], [3.477, 2.323, 17.013], [2.81, 10.245, 17.021], [0.246, 3.008, 17.695], [5.847, 4.981, 17.7], [3.756, 6.953, 17.715], [1.662, 8.934, 17.721], [3.047, 3.986, 17.727], [5.145, 2.01, 17.732], [0.955, 5.967, 17.734], [6.552, 7.944, 17.741], [7.252, 0.037, 17.744], [2.346, 1.022, 17.744], [4.45, 9.916, 17.768], [1.404, 4.316, 19.223], [6.3, 3.333, 19.207], [3.502, 2.34, 19.241], [2.113, 7.28, 19.23], [7.001, 6.289, 19.23], [4.208, 5.306, 19.22], [2.805, 10.244, 19.243], [0.015, 9.258, 19.235], [4.906, 8.258, 19.245], [0.707, 1.357, 19.223], [5.607, 0.361, 19.244], [3.048, 3.992, 20.73], [0.249, 3.005, 20.712], [5.147, 2.013, 20.727], [3.75, 6.951, 20.742], [0.951, 5.966, 20.736], [5.846, 4.979, 20.73], [4.451, 9.917, 20.737], [1.653, 8.927, 20.739], [6.549, 7.939, 20.743], [2.349, 1.023, 20.726], [7.249, 0.031, 20.728], [1.395, 4.315, 21.449], [6.29, 3.324, 21.439], [3.494, 2.336, 21.454], [2.098, 7.271, 21.462], [6.991, 6.285, 21.462], [4.194, 5.297, 21.456], [2.796, 10.239, 21.458], [0.001, 9.249, 21.46], [4.896, 8.257, 21.467], [0.697, 1.345, 21.442], [5.595, 0.353, 21.456], [3.036, 3.989, 22.962], [0.24, 3.001, 22.928], [5.135, 2.006, 22.95], [3.735, 6.938, 22.981], [0.935, 5.965, 22.974], [5.832, 4.972, 22.97], [4.44, 9.911, 22.956], [1.642, 8.919, 22.972], [6.538, 7.934, 22.981], [2.342, 1.017, 22.943], [7.24, 0.022, 22.947]]}, "structure_relaxed_in_r2scan": {"lattice_angstrom": [[7.693, 0.0, 0.0], [0.0, 10.879, 0.0], [0.7, -3.669, 40.191]], "species": ["B", "B", "B", "B", "B", "B", "B", "B", "B", "B", "B", "B", "B", "B", "B", "B", "B", "B", "B", "B", "B", "B", "Re", "Re", "Re", "Re", "Re", "Re", "Re", "Re", "Re", "Re", "Re", "Si", "Si", "Si", "Si", "Si", "Si", "Si", "Si", "Si", "Si", "Si", "Si", "Si", "Si", "Si", "Si", "Si", "Si", "Si", "Si", "Si", "Si", "Si", "Si", "Si", "Si", "Si", "Si", "Si", "Si", "Si", "Si", "Si", "Si", "Si", "Si", "Si", "Si", "Si", "Si", "Si", "Si", "Si", "Si", "Si", "Si", "Si", "Si", "Si", "Si", "Si", "Si", "Si", "Si", "Si", "Si", "Si", "Si", "Si", "Si", "Si", "Si", "Si", "Si", "Si", "Si", "Si", "Si", "Si", "Si", "Si", "Si", "Si", "Si", "Si", "Si", "Si", "Si", "Si", "Si", "Si", "Si", "Si", "Si", "Si", "Si", "Si", "Si", "Si", "Si", "Si", "Si", "Si", "Si", "Si", "Si", "Si", "Si", "Si", "Si", "Si", "Si", "Si", "Si", "Si", "Si", "Si", "Si", "Si", "Si", "Si", "Si", "Si", "Si", "Si", "Re", "Re", "Re", "Re", "Re", "Re", "Re", "Re", "Re", "Re", "Re", "B", "B", "B", "B", "B", "B", "B", "B", "B", "B", "B", "B", "B", "B", "B", "B", "B", "B", "B", "B", "B", "B", "Re", "Re", "Re", "Re", "Re", "Re", "Re", "Re", "Re", "Re", "Re", "B", "B", "B", "B", "B", "B", "B", "B", "B", "B", "B", "B", "B", "B", "B", "B", "B", "B", "B", "B", "B", "B", "Re", "Re", "Re", "Re", "Re", "Re", "Re", "Re", "Re", "Re", "Re"], "cartesian_positions_angstrom": [[-0.007, 5.001, -15.818], [4.877, 4.004, -15.794], [2.088, 3.034, -15.781], [0.688, 7.99, -15.756], [5.575, 6.98, -15.776], [2.786, 5.994, -15.766], [4.19, 1.046, -15.75], [6.994, 2.04, -15.733], [1.397, 0.06, -15.725], [3.491, 8.948, -15.724], [6.28, 9.959, -15.71], [7.256, 6.691, -15.106], [1.636, 4.699, -15.06], [3.744, 2.713, -15.053], [6.548, 3.709, -15.057], [4.422, 5.66, -15.047], [2.326, 7.654, -15.011], [0.965, 1.726, -15.002], [5.151, 8.611, -14.991], [0.244, 9.647, -14.984], [5.85, 0.742, -14.984], [3.057, 10.6, -14.99], [7.641, 5.064, -13.664], [5.64, 6.86, -13.599], [0.628, 7.96, -13.6], [4.872, 3.988, -13.605], [2.11, 3.074, -13.574], [2.737, 5.99, -13.533], [4.183, 1.1, -13.54], [7.039, 2.161, -13.491], [1.433, 0.056, -13.484], [3.512, 8.853, -13.489], [6.284, 9.923, -13.466], [5.826, 0.961, -11.801], [4.418, 5.506, -11.797], [3.198, 10.508, -11.787], [1.119, 1.83, -11.758], [1.489, 4.728, -11.784], [2.193, 7.675, -11.72], [5.37, 8.339, -11.706], [3.737, 2.775, -11.644], [0.268, 9.628, -11.673], [6.579, 4.0, -11.697], [7.743, 5.393, -9.849], [5.879, 7.097, -9.656], [1.976, 6.86, -9.528], [5.729, 1.041, -9.503], [3.99, 5.665, -9.522], [1.73, 1.347, -9.53], [7.696, 10.604, -9.466], [3.637, 10.851, -9.504], [7.686, 4.169, -7.793], [5.832, 2.695, -7.799], [3.923, 4.067, -7.797], [1.904, 2.823, -7.74], [3.813, 9.47, -7.634], [1.931, 8.113, -7.57], [5.805, 8.202, -7.605], [0.049, 9.453, -7.491], [5.754, 6.777, -5.751], [5.792, 1.396, -5.804], [1.942, 6.717, -5.723], [1.953, 1.425, -5.803], [0.036, 0.067, -5.719], [-0.02, 5.427, -5.787], [3.862, 0.033, -5.773], [3.872, 5.373, -5.801], [0.0, 9.519, -3.846], [0.0, 4.08, -3.846], [3.846, 9.519, -3.846], [3.846, 4.08, -3.846], [1.923, 2.72, -3.846], [1.923, 8.159, -3.846], [5.77, 2.72, -3.846], [5.77, 8.159, -3.846], [1.923, 1.36, -1.923], [1.923, 6.8, -1.923], [5.77, 1.36, -1.923], [5.77, 6.8, -1.923], [3.846, 5.44, -1.923], [3.846, 0.0, -1.923], [0.0, 5.44, -1.923], [0.0, 0.0, -1.923], [3.846, 4.08, 0.0], [3.846, 9.519, 0.0], [0.0, 4.08, 0.0], [0.0, 9.519, 0.0], [5.77, 8.159, 0.0], [5.77, 2.72, 0.0], [1.923, 8.159, 0.0], [1.923, 2.72, 0.0], [5.77, 6.8, 1.923], [5.77, 1.36, 1.923], [1.923, 6.8, 1.923], [1.923, 1.36, 1.923], [0.0, 0.0, 1.923], [0.0, 5.44, 1.923], [3.846, 0.0, 1.923], [3.846, 5.44, 1.923], [0.0, 9.519, 3.846], [0.0, 4.08, 3.846], [3.846, 9.519, 3.846], [3.846, 4.08, 3.846], [1.923, 2.72, 3.846], [1.923, 8.159, 3.846], [5.77, 2.72, 3.846], [5.77, 8.159, 3.846], [1.909, 1.362, 5.773], [1.926, 6.799, 5.773], [5.778, 1.343, 5.763], [5.767, 6.805, 5.773], [3.847, 5.423, 5.777], [3.84, 0.017, 5.767], [-0.005, 5.434, 5.775], [0.005, -0.012, 5.781], [3.844, 3.987, 7.656], [5.768, 8.224, 7.66], [1.955, 8.197, 7.673], [7.655, 4.054, 7.691], [3.852, 9.581, 7.713], [5.77, 2.64, 7.72], [1.884, 2.683, 7.726], [0.022, 9.545, 7.739], [1.972, 6.73, 9.488], [7.672, 5.554, 9.497], [3.889, 5.4, 9.498], [5.701, 6.835, 9.524], [5.786, 1.321, 9.709], [1.911, 1.358, 9.7], [3.816, 10.876, 9.708], [7.693, 10.829, 9.747], [0.137, 4.285, 11.412], [1.837, 7.901, 11.469], [5.988, 2.872, 11.464], [4.021, 4.199, 11.489], [2.048, 2.912, 11.47], [7.577, 9.215, 11.501], [5.523, 8.047, 11.515], [3.576, 9.475, 11.597], [6.528, 2.236, 13.654], [5.543, 7.013, 13.658], [4.044, 5.047, 13.7], [5.479, 0.18, 13.758], [7.701, 4.856, 13.701], [1.982, 7.197, 13.74], [2.904, 10.309, 13.748], [2.082, 2.526, 13.761], [7.63, 9.35, 13.815], [0.265, 3.0, 15.476], [5.906, 5.037, 15.457], [1.675, 8.948, 15.48], [3.754, 6.886, 15.478], [3.046, 3.931, 15.563], [6.55, 7.981, 15.577], [0.965, 5.972, 15.585], [2.398, 1.01, 15.589], [7.24, 0.098, 15.572], [5.067, 1.95, 15.576], [4.486, 9.909, 15.612], [6.278, 3.339, 16.951], [7.005, 6.311, 16.99], [4.191, 5.304, 16.986], [1.407, 4.327, 17.004], [0.709, 1.356, 16.999], [0.018, 9.289, 17.014], [2.114, 7.287, 17.009], [4.903, 8.246, 17.016], [5.585, 0.363, 17.023], [3.466, 2.327, 17.054], [2.809, 10.23, 17.028], [0.256, 3.012, 17.716], [5.864, 4.992, 17.701], [3.762, 6.957, 17.722], [1.664, 8.938, 17.74], [3.054, 3.995, 17.756], [5.149, 2.02, 17.75], [0.962, 5.977, 17.764], [6.558, 7.95, 17.766], [7.261, 0.047, 17.751], [2.35, 1.017, 17.763], [4.456, 9.912, 17.776], [1.396, 4.308, 19.226], [6.302, 3.331, 19.195], [3.487, 2.344, 19.25], [2.113, 7.288, 19.221], [6.993, 6.291, 19.233], [4.212, 5.311, 19.205], [2.795, 10.238, 19.228], [0.007, 9.25, 19.22], [4.898, 8.242, 19.244], [0.706, 1.368, 19.228], [5.599, 0.364, 19.227], [3.05, 3.996, 20.737], [0.252, 3.002, 20.717], [5.148, 2.014, 20.726], [3.752, 6.952, 20.75], [0.95, 5.972, 20.742], [5.852, 4.981, 20.737], [4.451, 9.91, 20.729], [1.652, 8.931, 20.747], [6.545, 7.938, 20.755], [2.352, 1.028, 20.728], [7.251, 0.036, 20.718], [1.393, 4.318, 21.452], [6.286, 3.32, 21.429], [3.495, 2.338, 21.444], [2.093, 7.27, 21.449], [6.989, 6.289, 21.462], [4.194, 5.295, 21.442], [2.792, 10.238, 21.442], [-0.005, 9.247, 21.441], [4.89, 8.253, 21.461], [0.689, 1.344, 21.436], [5.589, 0.348, 21.442], [3.043, 3.987, 22.957], [0.249, 3.003, 22.898], [5.138, 2.015, 22.94], [3.741, 6.94, 22.977], [0.941, 5.977, 22.969], [5.84, 4.971, 22.966], [4.441, 9.906, 22.939], [1.643, 8.919, 22.97], [6.546, 7.943, 22.978], [2.347, 1.027, 22.936], [7.237, 0.015, 22.931]]}}], "notes_on_the_results": {"notes": ["the search could add or remove atoms at the chemical potentials given, as if from a reservoir, and the interface energy includes what that gained; had the two crystals been their only source, with pure elements left over, the same cells would give 2.80 J/m², or less if those elements reacted in turn"]}, "run_times": ["structure search with the learned potential PET-MAD, 3 runs (225 to 257 atoms): 1,750 to 1,938 s each on 16 vCPUs (AMD EPYC).", "r²SCAN relaxation in our DFT code (225 atoms): 360 s on 16 vCPUs (AMD EPYC).", "r²SCAN single point in our DFT code (225 atoms): 1,794 s on 16 vCPUs (AMD EPYC)."]}